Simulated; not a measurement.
{"formula": "GdCuAs2", "space_group": "P4/nmm", "property": "relaxed structure and formation energy", "method": {"name": "r²SCAN", "program": "dft", "known_error": "On compounds other than oxides and halides in our tests, it missed measured formation enthalpies by 0.06 eV per atom and volumes by 1.6% on average. Its competing phases and elements may have used any of our builds. Put on one zero, their energies agreed within 0.13 meV per atom in nine of ten, but about one magnetic run in fifty ended in another state."}, "notes": ["A learned potential took the relaxation's first steps, and DFT finished it. No distortion of lower symmetry was looked for, except any that an order of spins or orbitals brings, so the crystal may be unstable against one.", "The hull is built from a list of measured and predicted phases of these elements, in the same method. Most of those were relaxed by a learned potential and then loosely by DFT, which in a few left the potential's cell as it was.", "In our tests the cohesive energies of 22 transition metals missed by 0.4 eV per atom on average, and a compound carries its elements' errors in proportion.", "The states at the Fermi level are averaged over about 0.1 eV.", "A label such as As1 counts that element's sites, in the structure's order.", "Our list of phases has no other structure of this formula, so none was compared.", "r²SCAN can choose the wrong magnetic order in a metal."], "values": {"formation_energy_eV_per_atom": -0.921, "energy_above_hull_meV_per_atom": 0, "cohesive_energy_eV_per_atom": 4.33, "band_gap_eV": 0.0, "states_at_fermi_level_per_eV_per_atom": 0.22, "unenhanced_sommerfeld_coefficient_mJ_per_K2_per_mol_of_atoms": 0.51, "density_g_per_cm3": 8.09, "volume_Å3_per_atom": 19.02, "magnetic_order": "antiferromagnetic", "kind_of_order_is_decided_in_this_method": true, "net_moment_μB_per_formula_unit": 0.0, "dimensions_of_bonding": 3, "is_polar": false, "nearest_neighbours_Å": {"Cu–As": 2.49, "As–As": 2.76, "Gd–As": 2.97}, "neighbours": {"Gd": "8 As (4 at 2.97 and 4 at 3.07 Å) and 4 Cu at 3.27 Å", "Cu": "4 As at 2.49 Å, 4 Cu at 2.76 Å and 4 Gd at 3.27 Å [CuAs₄ tetrahedron, angles 103 to 113°]", "As1": "4 As at 2.76 Å and 4 Gd at 3.07 Å", "As2": "4 Cu at 2.49 Å and 4 Gd at 2.97 Å"}, "shortest_distances_of_other_pairs_Å": {"Gd–Gd": 3.9}, "lowest_mixture_of_other_formulas": [{"formula": "Gd4Cu5As8", "space_group": "Amm2", "share_of_atoms": 0.832, "formation_energy_eV_per_atom": -0.832, "structure_is_by_analogy": true}, {"formula": "GdAs", "space_group": "Fm-3m", "share_of_atoms": 0.109, "formation_energy_eV_per_atom": -1.746, "structure_is_from": "the Materials Project"}, {"formula": "CuAs10", "space_group": "P-1", "share_of_atoms": 0.06, "formation_energy_eV_per_atom": -0.011, "structure_is_by_analogy": true}], "energy_above_that_mixture_meV_per_atom": -39}, "structure": {"origin_choice": 2, "cell": {"a": 3.904, "c": 9.984}, "sites": [["Gd", "2c", 0.25, 0.25, 0.2632], ["Cu", "2a", 0.75, 0.25, 0], ["As", "2b", 0.75, 0.25, 0.5], ["As", "2c", 0.25, 0.25, 0.8455]], "relaxed_in": "r²SCAN", "before_relaxation": {"source": "a calculated one from the Materials Project", "space_group": "P4/nmm", "origin_choice": 2, "cell": {"a": 3.902, "c": 10.013}, "sites": [["Gd", "2c", 0.25, 0.25, 0.2624], ["Cu", "2a", 0.75, 0.25, 0], ["As", "2b", 0.75, 0.25, 0.5], ["As", "2c", 0.25, 0.25, 0.8454]]}}, "measured": ["The measured magnetic order of its Gd atoms is antiferromagnetic, with k = (1/3, 0, 1/2), by resonant x-ray scattering, on a single crystal, at low temperature (quoted by Kim et al., arXiv:2608.19465, 2026).", "The measured Néel temperature of its Gd atoms is about 10.6 K, by resonant x-ray scattering, on a single crystal (quoted by Kim et al., arXiv:2608.19465, 2026).", "The measured direction of the moments of its Gd atoms is along b, by resonant x-ray scattering, on a single crystal (quoted by Kim et al., arXiv:2608.19465, 2026).", "A real order can be non-collinear, or repeat over a longer distance than any of the few arrangements that are calculated."], "notes_on_the_results": {"notes": ["Through its 8 As, Gd shares faces with 4 Gd, edges with 4 Gd and 4 Cu, and corners with 4 Gd and 8 Cu. Through its 4 As, Cu shares edges with 4 Gd and 4 Cu, and corners with 8 Gd and 4 Cu (Cu–As–Cu 103°).", "The formation energy is relative to ferromagnetic hcp Gd, fcc Cu and black As (not its usual form).", "The relaxed crystal is itself among the listed phases, one from the Materials Project, and the Materials Project or the COD lists a sample in its space group.", "Its electrons could fill whole bands, but these overlap the next by at least 1.04 eV."]}, "run_times": {"relaxation_and_ground_state": ["r²SCAN single point, 10 runs (spin-polarised): from 7 s (8 atoms, 64 k-points) to 55 s (8 atoms, 648 k-points) on 4 vCPUs (AMD EPYC), summing to 4.4 min.", "r²SCAN single point, 3 runs (16 atoms, spin-polarised): from 13 s (324 k-points) to 17 s (144 k-points, light settings) on 16 vCPUs (AMD EPYC), summing to 47 s.", "r²SCAN relaxation, 3 runs (spin-polarised): from 14 s (8 atoms, 256 k-points, 5 steps) to 24 s (8 atoms, 648 k-points, 4 steps) on 16 vCPUs (AMD EPYC), summing to 57 s.", "r²SCAN single point with band energies (16 atoms, 324 k-points, bands at 96 k-points, spin-polarised): 30 s on 16 vCPUs (AMD EPYC).", "Together these used 53 vCPU-minutes."]}}